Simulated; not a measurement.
{"formula": "LiYUSe4", "space_group": "Imma", "property": "electric field gradients and quadrupole couplings", "method": {"name": "r²SCAN+rVV10", "program": "dft", "known_error": "In our tests on 74 crystals, none a known magnet or with a U, 83 quadrupole couplings lay typically 10% from the measured ones, but small ones can be far off, and in four salts with nearly degenerate d orbitals Fe's Mössbauer splittings were mostly 1.6 to 3 times too large."}, "notes": ["The gradients are for atoms at rest. Vzz is the tensor's principal value of largest size. A coupling is the size of eQVzz/h, for the isotope's tabulated quadrupole moment Q (Stone, IAEA, INDC(NDS)-0833, 2021). A site's number counts its element's sites in the structure's order.", "Spin–orbit coupling is left out, which can move the gradients at and beside U. In our tests it moved some heavy elements' by next to nothing, and Bi's in Bi₂Se₃ by over half.", "The remaining notes are on the crystal's structure and ground state.", "A partly filled 5f shell has several states in r²SCAN, and a calculation can end in one that is up to 0.1 eV per atom above the lowest, with another gap and another ranking of the magnetic orders.", "The ground state's moments on uranium are the spins alone, without the orbital moments that spin–orbit coupling brings. The real moments on uranium, and their order, may be quite different, or they may vanish.", "r²SCAN puts the filled 5f levels of uranium too high and the empty ones too low, so the real gap may be much wider than r²SCAN's.", "The ground state's band edges weren't searched for again with spin–orbit coupling, so its gap with that may be too wide. The ground state's two gaps alone don't show whether spin–orbit coupling has inverted the bands.", "With spin–orbit coupling a gap in r²SCAN+rVV10 is usually too narrow, unless the bands are inverted, so it needn't be nearer the real one than the gap without.", "r²SCAN+rVV10 can choose the wrong magnetic order, or give one to a crystal that really has none."], "caution": "Some of these results are doubtful; see the notes after them.", "structure": {"cell": {"a": 8.144, "b": 8.416, "c": 11.551}, "sites": [["Li", "4e", 0, 0.25, 0.6335], ["Y", "4c", 0.25, 0.25, 0.25], ["U", "4a", 0, 0, 0], ["Se", "8h", 0, 0.0128, 0.244], ["Se", "8i", 0.2378, 0.25, 0.0026]], "relaxed_in": "r²SCAN+rVV10", "starting_structure": "a calculated one from the Alexandria database"}, "values": {"sites": {"Li": {"Vzz_1e21_V_per_m2": -0.022, "asymmetry": 0.51, "Vzz_axis": "along b", "isotope": "7Li", "quadrupole_coupling_size_MHz": 0.021, "highest_NQR_line_MHz": 0.011}, "Y": {"Vzz_1e21_V_per_m2": 0.97, "asymmetry": 0.05}, "U": {"Vzz_1e21_V_per_m2": null}, "Se1": {"Vzz_1e21_V_per_m2": -1.0, "asymmetry": 0.75}, "Se2": {"Vzz_1e21_V_per_m2": -1.01, "asymmetry": 0.96}}}, "ground_state": {"method": "r²SCAN+rVV10", "program": "dft", "energy_above_hull_meV_per_atom": 33, "magnetic_order": "antiferromagnetic"}, "notes_on_the_results": {"notes": ["In 10²¹ V/m², Vzz comes out as −3.85 (asymmetry 0.22) at U. That isn't given as a value, since the f shell may be partly filled, and this calculation can't be relied on for which of its orbitals are filled.", "The gradients are those of the magnetic state, whose order, uneven filling of the orbitals or slight distortion can give a site a gradient or an asymmetry that the structure's symmetry forbids. Where it makes a site's atoms differ, the largest is given. Vzz runs from −1.01 to +0.94 at Se2. An NQR line leaves out the hyperfine field of that order, which would split it.", "Where the asymmetry is near 1, Vzz's sign and axis say little."]}, "run_times": {"this_property": ["r²SCAN+rVV10 single point with electric field gradients (28 atoms, 108 k-points, spin-polarised): 3.0 min on 16 vCPUs (Intel Xeon)."]}}